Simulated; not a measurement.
{"formula": "AuAlSe2", "space_group": "Ibam", "property": "surface energy and band edges", "of": {"face": "(0 1 0)", "termination": "Se, with AuAl at 1.36 Å beneath it as cut"}, "method": {"name": "r²SCAN+rVV10 on a slab, with HSE06 for the band edges that are marked so", "program": "dft", "known_error": "In our tests on ten faces, ionisation energies were on average 0.4 eV off in HSE06 and 0.8 in r²SCAN, and up to 1.1 and 1.7 too low (MgO), and seven faces' affinities 0.3 and 0.4 eV off on average, and up to 0.9 and 1.2; the surface energy is untested."}, "notes": ["Layers, chains or molecules can stay where the learned potential left them, with forces under the limit, so the outer atoms' moves are unsure.", "The cut breaks no bond between nearest neighbours.", "The slab is bare and stoichiometric. A learned potential (PET-OMat) chose its cut and starting positions, from which r²SCAN+rVV10 relaxed it, with its middle held. A reconstruction may have been missed.", "The remaining notes are on the crystal's structure and ground state.", "The gap in r²SCAN+rVV10 is typically 20 to 30% too narrow, by our tests.", "With spin–orbit coupling a gap in r²SCAN+rVV10 is usually too narrow, so it needn't be nearer the real one than the gap without."], "caution": "The crystal's structure or ground state is in some doubt; see the notes after the results.", "values": {"surface_energy_J_per_m2": 0.19, "cleavage_energy_meV_per_A2": 23.4, "ionisation_energy_eV": 4.98, "electron_affinity_eV": 3.37, "ionisation_energy_hse06_eV": 5.24, "electron_affinity_hse06_eV": 3.21, "gap_at_face_eV": 1.61, "tensile_surface_stress_averaged_over_directions_N_per_m": 0.3, "outer_atoms_move_out_from_slab_middle_A": {"Se": 0.02}}, "structure": {"cell": {"a": 6.598, "b": 9.407, "c": 6.189}, "sites": [["Au", "4c", 0, 0, 0], ["Al", "4b", 0.5, 0, 0.25], ["Se", "8j", 0.1911, 0.3551, 0]], "relaxed_in": "r²SCAN+rVV10", "starting_structure": "a guess, made by putting other elements into another crystal's structure, and relaxing or resizing it with learned potentials", "slab": {"atoms": 40, "thickness_A": 23.5, "surface_cell": {"a": 6.19, "b": 6.6, "gamma": 90.0}}}, "ground_state": {"method": "r²SCAN+rVV10", "program": "dft", "energy_above_hull_meV_per_atom": 1, "magnetic_order": "none"}, "notes_on_the_results": {"notes": ["The values leave out spin–orbit coupling, which takes the crystal's gap from 1.61 to 1.48 eV, and can move both band edges.", "The remaining notes are on the crystal's structure and ground state.", "Only estimates put some other structures of this formula higher, so one may still be lower. They rest partly on a stored DFT result in the DFT code's r²SCAN+D4, shifted by a fit to the scale of the DFT code's r²SCAN+rVV10, and partly on a structure that a learned potential relaxed, and DFT didn't."]}, "run_times": {"this_property": ["The learned potential PET-OMat, first guess at the structure, which DFT may not use (8 atoms): 8 s on 4 vCPUs (AMD EPYC).", "The learned potential PET-OMat, screening and relaxations of candidate slabs (at most 128 atoms, 14 faces): 4.6 min on 16 vCPUs (Intel Xeon).", "r²SCAN+rVV10 relaxation in a fixed cell, 2 runs (9 k-points, cell with vacuum): 14 s (24 atoms, 4 steps) and 20 s (40 atoms, 2 steps) on 16 vCPUs (Intel Xeon).", "r²SCAN+rVV10 single point, 3 runs: from 16 s (8 atoms, 96 k-points) to 36 s (24 atoms, 16 k-points, cell with vacuum) on 4 vCPUs (Intel Xeon), summing to 74 s.", "r²SCAN+rVV10 single point (40 atoms, 16 k-points, cell with vacuum): 39 s on 16 vCPUs (Intel Xeon).", "r²SCAN+rVV10 single point with band energies (40 atoms, 16 k-points, bands at 16 k-points, cell with vacuum): 45 s on 16 vCPUs (Intel Xeon).", "r²SCAN+rVV10 single point with band energies (8 atoms, 48 k-points, bands at 1 k-point): 7 s on 4 vCPUs (Intel Xeon).", "HSE06 single point with band energies (8 atoms, 48 k-points, bands at 2 k-points): 20 s on 16 vCPUs (AMD EPYC).", "HSE06 single point (24 atoms, 4 k-points, cell with vacuum): 21 s on 16 vCPUs (AMD EPYC).", "Together these used 2.0 vCPU-hours."]}}